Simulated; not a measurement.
{"formula": "ScCo6As4", "space_group": "P-6m2", "property": "altermagnetism and spin splitting", "method": {"name": "r²SCAN", "program": "dft", "known_error": "Its classing of a given order agreed with a second analysis for all 137 antiferromagnets in our tests, so it is as sure as the calculated order and structure."}, "notes": ["The remaining notes are on the crystal's structure and ground state.", "r²SCAN puts the magnetic metals Cr, Fe and Co too low in energy beside many of their compounds, so one that has been made can seem unstable, most of all where that element is among its competing phases.", "A non-collinear magnetic order, of which none was calculated, may be lower.", "r²SCAN can give a metal moments that are too large, or that the real one lacks, and can choose the wrong order."], "caution": "The crystal's structure or ground state is in some doubt; see the notes after the results.", "values": {"is_altermagnet": false, "largest_spin_moment_within_a_sphere_μB": 1.04}, "structure": {"cell": {"a": 6.761, "c": 3.585}, "sites": [["Sc", "1a", 0, 0, 0], ["Co", "3j", 0.5345, 0.4655, 0], ["Co", "3k", 0.2015, 0.7985, 0.5], ["As", "1c", "1/3", "2/3", 0], ["As", "3k", 0.8154, 0.1846, 0.5]], "relaxed_in": "r²SCAN", "starting_structure": "a calculated one, made by putting other elements into a structure from the Materials Project or the Crystallography Open Database and relaxing it with the learned potential PET-OMat"}, "ground_state": {"method": "r²SCAN", "program": "dft", "energy_above_hull_meV_per_atom": 58, "magnetic_order": "antiferromagnetic"}, "notes_on_the_results": {"notes": ["In the calculated order, spins are opposed in 2/3 of the Co1–Co1 pairs at 2.68 Å and in none of the Co1–Co2 pairs at 2.74 Å. An element's sites are numbered as they come in the structure. The real crystal's pattern can be another.", "It isn't an altermagnet, since a translation takes one spin's atoms to the other's, which makes the two spins' bands the same at every k-point. None of the orders that were searched is one.", "The remaining notes are on the crystal's structure and ground state.", "In its magnetic order, a distortion shifts atoms by up to 0.02 Å, which is averaged out in the structure that is given."]}}